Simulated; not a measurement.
{"formula": "FeP2O7", "space_group": "P2_1/m", "property": "band gap", "method": {"name": "HSE06, without phonons or spin–orbit coupling", "program": "dft", "known_error": "In our tests HSE06 and r²SCAN disagreed on which magnets are half-metals, as on Co₂MnSi and Co₂FeSi, and we have no test of one spin's gap against measurement."}, "notes": ["HSE06 exaggerates a metal's splitting of the spins, and can make a half-metal of one that really has no such gap, or no moments.", "The calculation keeps the crystal's symmetry, so it could miss a gap that needs orbitals or charges to order, or atoms to pair.", "The remaining notes are on the crystal's structure and ground state.", "r²SCAN+U can choose the wrong magnetic order, or give one to a crystal that really has none."], "caution": "The crystal's structure or ground state is in some doubt; see the notes after the results.", "structure": {"cell": {"a": 6.749, "b": 5.28, "c": 8.37, "beta": 108.99}, "sites": [["Fe", "2e", 0.2041, 0.25, 0.2724], ["P", "2e", 0.1178, 0.25, 0.8408], ["P", "2e", 0.4456, 0.25, 0.6833], ["O", "2e", 0.1371, 0.25, 0.0244], ["O", "2e", 0.2618, 0.25, 0.5215], ["O", "2e", 0.3526, 0.25, 0.8364], ["O", "4f", 0.0126, 0.0138, 0.7485], ["O", "4f", 0.4205, 0.5152, 0.2941]], "relaxed_in": "r²SCAN+U (U = 2.5 eV on Fe)", "starting_structure": "a calculated one from the Alexandria database"}, "values": {"band_gap_eV": 0.0, "gap_of_one_spin_eV": 8.01, "sizes_of_the_largest_moments_within_atomic_spheres_μB": {"Fe": 4.11, "O": 0.24}}, "ground_state": {"method": "r²SCAN+U", "program": "dft", "energy_above_hull_meV_per_atom": 105, "band_gap_eV": 0.0, "magnetic_order": "ferromagnetic", "kind_of_order_is_decided_in_this_method": false}, "notes_on_the_results": {"notes": ["It is a half-metal in HSE06: the majority spin has a gap of 8.01 eV, with the Fermi level about 0.8 eV above the gap's lower edge.", "In r²SCAN+U it is a half-metal too.", "The remaining notes are on the crystal's structure and ground state.", "Another structure of this formula, one from the Materials Project in space group P2_1/c, lies 8 meV per atom below the crystal.", "The magnetic order is undecided, since the lowest states are too close to rank with confidence.", "The crystal comes out as a metal with its U, which suits insulators: a U favours moments, and an order of charges or orbitals that would open a gap can be missed."]}, "run_times": {"this_property": ["HSE06 single point with band energies, 2 runs (20 atoms, 60 k-points, bands at 12 k-points, spin-polarised): 12 to 13 min each on 16 vCPUs (AMD EPYC).", "PBEsol+U single point, 2 runs (20 atoms, 12 k-points, spin-polarised): 9 to 11 s each on 4 vCPUs (AMD EPYC).", "PBEsol+U search for the lowest filling of the orbitals (20 atoms, 12 k-points, spin-polarised, light settings): 99 s on 4 vCPUs (AMD EPYC).", "Together these used 6.9 vCPU-hours."]}}